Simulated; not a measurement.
{"formula": "Sr3Au9Ga2", "space_group": "Immm", "property": "orbital make-up of the electronic states", "method": {"name": "r²SCAN, with Löwdin's projections of the states", "program": "our DFT code", "known_error": "In our tests on 61 crystals, our DFT code and VASP agreed within 0.05 eV on a centre and 1 point on a share nine times in ten, but another choice of orbitals often changes a share by 10 to 60% of itself, and typically moves a centre by 0.1 eV, or by 0.3 for an early metal's d and 0.7 for a metal's p."}, "notes": ["Our DFT code projects the states on free atoms' orbitals, made orthogonal by Löwdin's method, and our own script averages over energy, so counts and shares are approximate.", "A shell's centre is the mean energy of the middle 80% of its filled states, over all its element's atoms, and its marks are the means around their 10% and 90% points. Its count includes its share of the bonds, so a formally empty shell has one too.", "Energies are from the Fermi level, and states are counted down to −12 eV, or −17 for Ga 4s and Ga 4p. A shell may have gaps between its marks, so its centre is a mean and needn't be a level. Weight in a distant band can pull a mark far out, and the centre too.", "Densities of states are of both spins, and are converged to about 5%, except beside narrow peaks and in dips. Those at the Fermi level are averaged over about 0.1 eV, so beside a steep edge they take in its tail.", "The rest of the states lies in shells that aren't named, such as most elements' outer s, or in no orbital, as between the atoms. Most metals' empty p shells aren't projected on, so their neighbours' counts and shares take in part of that weight.", "The empty d shell of Sr is projected on for the shares, and not for the counts.", "The d shell of Sr is wide enough to take in part of the neighbours' states, so its weight at the Fermi level can be too high.", "These states are calculated without spin–orbit coupling, which would split Au 5d."], "structure": {"cell": {"a": 4.526, "b": 10.36, "c": 13.155}, "sites": [["Sr", "2a", 0, 0, 0], ["Sr", "4i", 0, 0, 0.3082], ["Au", "2d", 0.5, 0, 0.5], ["Au", "8l", 0, 0.2842, 0.1228], ["Au", "8l", 0, 0.3664, 0.3337], ["Ga", "4h", 0, 0.227, 0.5]], "relaxed_in": "r²SCAN", "starting_structure": "a calculated one from the Alexandria database"}, "values": {"filled_shells": {"Au 5d": {"electrons_per_atom": 9.8, "centre_eV": -4.5, "lower_mark_eV": -5.9, "upper_mark_eV": -2.9}, "Ga 4s": {"electrons_per_atom": 1.6, "centre_eV": -6.21, "lower_mark_eV": -8.8, "upper_mark_eV": -1.1}, "Ga 4p": {"electrons_per_atom": 2.5, "centre_eV": -3.52, "lower_mark_eV": -6.6, "upper_mark_eV": -0.3}}, "states_at_the_fermi_level_per_eV_per_atom": 0.34, "mean_states_per_eV_per_atom_in_ranges_from_the_fermi_level": {"−1.5 to 0 eV": 0.33, "−0.3 to 0 eV": 0.37, "0 to 0.3 eV": 0.33, "0 to 1.5 eV": 0.38}, "shares_at_the_fermi_level_percent": {"Ga 4p": 26, "Sr 4d": 21, "Au 5d": 15, "Ga 4s": 4, "the rest": 33}, "states_at_the_fermi_level_per_eV_per_atom_of_its_element": {"Sr 4d": 0.34, "Au 5d": 0.079, "Ga 4s": 0.1, "Ga 4p": 0.61}}, "ground_state": {"method": "r²SCAN", "program": "our DFT code", "energy_above_hull_meV_per_atom": 53, "magnetic_order": "none"}, "notes_on_the_results": {"notes": ["Within 1.5 eV of the Fermi level the density of states, per eV and atom and averaged over about 0.1 eV, is highest (0.44) at +0.60 eV. Within 1.5 eV of the Fermi level it is lowest (0.26) at −0.75 eV."]}, "run_times": {"this_property": ["Our DFT code, r²SCAN single point with density of states, 2 runs (14 atoms, 9×9×9 k-mesh, 16×16×16 k-mesh for the density of states): 94 s to 4.0 min each on 16 vCPUs.", "Of these, the runs added for the analysis of the shells (methods run: r²SCAN) used 25 vCPU-minutes.", "Of these, the runs added for the analysis of the Fermi level (methods run: r²SCAN) used 63 vCPU-minutes.", "A calculation may also rest on runs that weren't added for it."]}}